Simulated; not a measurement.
{"formula": "TlHPO3", "space_group": "P2_1/c", "property": "Seebeck coefficient against doping and temperature", "of": {"carriers": "electrons"}, "method": {"name": "Boltzmann equation at a constant relaxation time, on HSE06's bands with spin–orbit coupling, as our own script fitted them to its levels and r²SCAN's", "program": "The DFT code and BoltzTraP2 26.3.1", "known_error": "In our only tests with gaps over 1 eV in r²SCAN, on three oxides and TiCoSb, whose gaps reach 2.2 eV, it fell short of all 14 measured coefficients, typically by a third. Our checks add no k-points between the lines that a note describes, so a value can occasionally be off by several times what they show, above all where many bands cross near an edge, as in a supercell."}, "notes": ["Each mass is that of one parabolic band with as many electrons and the same conductivity or Seebeck coefficient.", "The values without an axis are for grains of all orientations side by side. In so low a symmetry the axes are the conductivity's principal ones, which are found anew at each doping and temperature.", "While one sign of carrier conducts, the coefficient depends on how the relaxation time changes with energy, and not on its length. The second set of values has scattering in proportion to the density of states, which in doped crystals missed measurements by more, nearly always falling short, and sometimes had the wrong sign.", "The highest power factor is sought among the dopings of 10¹⁷ to 10²¹ per cm³ that give the coefficient the carriers' own sign, and leave the Fermi level within 0.5 eV of the gap.", "Doping only moves the Fermi level in the static crystal's bands, which is crude at 10²¹ per cm³. Phonon drag and polarons are left out, and whether the crystal can be so doped or so heated isn't calculated.", "The remaining notes are on the crystal's structure and ground state.", "The gap in r²SCAN is typically 20 to 30% too narrow, by our tests.", "With spin–orbit coupling a gap in r²SCAN is usually too narrow, so it needn't be nearer the real one than the gap without."], "structure": {"cell": {"a": 5.602, "b": 8.443, "c": 7.788, "beta": 95.3}, "sites": [["Tl", "4e", 0.0299, 0.2428, 0.0932], ["H", "4e", 0.4506, 0.6466, 0.693], ["P", "4e", 0.4789, 0.5508, 0.127], ["O", "4e", 0.2184, 0.5407, 0.1604], ["O", "4e", 0.3578, 0.5553, 0.741], ["O", "4e", 0.4075, 0.2146, 0.3706]], "relaxed_in": "r²SCAN", "starting_structure": "a calculated one from the Materials Project"}, "values": {"net_doping_per_cm3": [1e+18, 1e+19, 1e+20, 1e+21], "seebeck_coefficient_microvolt_per_K": {"300 K": [-566, -370, -188, -57], "600 K": [-665, -467, -273, -105], "900 K": [-715, -517, -321, -137]}, "seebeck_coefficient_with_scattering_by_density_of_states_microvolt_per_K": {"300 K": [-488, -293, -125, -41], "600 K": [-601, -403, -215, -80], "900 K": [-666, -468, -274, -113]}, "seebeck_coefficient_by_axis_microvolt_per_K": {"best conducting": {"300 K": [-569, -373, -192, -65], "600 K": [-674, -476, -282, -112], "900 K": [-724, -526, -330, -144]}, "second": {"300 K": [-546, -349, -164, 12], "600 K": [-615, -417, -220, -102], "900 K": [-654, -456, -258, -128]}, "third": {"300 K": [-598, -400, -210, null], "600 K": [-678, -480, -283, -33], "900 K": [-717, -518, -321, -74]}}, "conductivity_over_relaxation_time_1e18_per_ohm_m_s": {"300 K": [0.035, 0.35, 3.3, 25], "600 K": [0.029, 0.29, 2.9, 24], "900 K": [0.026, 0.26, 2.6, 23]}, "conductivity_over_relaxation_time_by_axis_1e18_per_ohm_m_s": {"best conducting": {"300 K": [0.076, 0.75, 7.2, 62], "600 K": [0.067, 0.67, 6.6, 60], "900 K": [0.063, 0.63, 6.2, 58]}, "second": {"300 K": [0.022, 0.21, 1.9, 7.0], "600 K": [0.014, 0.14, 1.3, 6.6], "900 K": [0.0095, 0.094, 0.89, 6.0]}, "third": {"300 K": [0.0072, 0.073, 0.77, 6.9], "600 K": [0.0073, 0.073, 0.73, 6.0], "900 K": [0.0068, 0.068, 0.67, 5.2]}}, "fermi_level_above_the_conduction_band_bottom_eV": {"300 K": [-0.1, -0.04, 0.03, 0.17], "600 K": [-0.27, -0.15, -0.02, 0.16], "900 K": [-0.46, -0.28, -0.09, 0.14]}, "conductivity_mass_in_electron_masses": {"300 K": [0.81, 0.81, 0.85, 1.1], "600 K": [0.96, 0.96, 0.98, 1.2], "900 K": [1.1, 1.1, 1.1, 1.2]}, "seebeck_mass_in_electron_masses": {"300 K": [1.8, 1.8, 1.9, 1.9], "600 K": [1.9, 1.9, 1.9, 1.9], "900 K": [1.9, 1.9, 1.9, 1.8]}, "highest_power_factor_over_relaxation_time_1e10_W_per_m_K2_s": {"300 K": 13, "600 K": 30, "900 K": 45}, "doping_at_that_power_factor_per_cm3": {"300 K": 2e+20, "600 K": 5e+20, "900 K": 7e+20}, "seebeck_coefficient_at_that_power_factor_microvolt_per_K": {"300 K": -136, "600 K": -155, "900 K": -163}, "gap_of_these_bands_eV": 4.28}, "ground_state": {"method": "r²SCAN", "program": "dft", "energy_above_hull_meV_per_atom": 39, "magnetic_order": "none"}, "notes_on_the_results": {"notes": ["The bands are r²SCAN's, corrected by a fit to HSE06's own levels at 36 k-points. Near the edges the fit misses a point that is left out of it by about 2 meV, on average.", "The bands have a gap of 4.28 eV, against a gap of 3.55 eV in r²SCAN with spin–orbit coupling.", "Within 0.3 eV of their bottom, the conduction bands have minima at Γ (one valley) and at the zone-boundary point k = (0.5, 0, 0) (one valley, 0.03 eV higher). Here k is in the reciprocal axes of the conventional cell. Valleys with a barrier of under 15 meV between them count as one. Where two bands cross, the interpolation can make the crossing look like a valley.", "The sums count the calculated bands' states within 1.2 eV of the band edges, with BoltzTraP2's limit on the Fermi function's argument (fd._FD_XMAX) set to 60. For the second set, our script finds the mean squared velocity at each energy in bins of 0.005 meV, on up to eight randomly shifted k-meshes.", "BoltzTraP2 interpolated the bands from 650 k-points that symmetry leaves distinct, and misses further points near the edges by about 1 meV. The crystal's lattice planes lie up to 8.4 Å apart, so each k-point near a band edge was put on a line of 16 across the zone, at right angles to those planes. As a check, the sums were repeated with lines of half as many, and with a Fourier series that is smoother from one line to the next, each time with other random shifts. That changes the given tables of Seebeck coefficients and conductivities by 5% or less, with a coefficient's size taken as at least 86 μV/K and at most 500. Any that it changes by over 5%, or doesn't give, is null, as is an axis's coefficient wherever its conductivity is. So is any mass or power factor that rests on one, or itself changes by over 10%, or whose best doping isn't settled."]}, "run_times": {"this_property": ["r²SCAN+SOC single point with band energies, 7 runs (24 atoms, 24 k-points): from 13 s (bands at 16 k-points) to 86 s (bands at 91 k-points) on 16 vCPUs, summing to 4.5 min.", "Gaussian-process model of a hybrid's correction to the bands, 3 runs: 2 s each on 4 vCPUs (AMD EPYC), summing to 6 s.", "HSE06+SOC single point with band energies, 2 runs (24 atoms, 12 k-points, light settings): 1.8 min (bands at 12 k-points) and 3.4 min (bands at 18 k-points) on 32 vCPUs (Intel Xeon).", "r²SCAN+SOC single point with band energies, 4 runs (24 atoms, 24 k-points): from 50 s (bands at 81 k-points) to 1.9 min (bands at 82 k-points) on 16 vCPUs (Intel Xeon), summing to 5.2 min.", "BoltzTraP2, band interpolation and Boltzmann transport, 3 runs (24 atoms, 10 bands): from 18 s to 19 s (both of those: 650 irreducible k-points) on 4 vCPUs (AMD EPYC), summing to 55 s.", "BoltzTraP2, band interpolation and search for valleys (24 atoms, 10 bands, 329 irreducible k-points): 4 s on 4 vCPUs (AMD EPYC).", "Together these used 5.4 vCPU-hours."]}}